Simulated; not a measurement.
{"series": "Permittivity and gap: a (101) superlattice of rutile TiO₂ and another oxide, with 2 and 1 planes of cations in turn, stress-free", "what_changes": "that oxide", "about": "These values are gathered from the members' own records, and the series may have further members that aren't given here. A pair of members is compared in the methods that have both. The methods disagree on it if two put it in opposite orders, each by more than any stated margin, and it's otherwise too close to tell if one is within that margin. Signs are counted likewise. A percentage is null where the mean size is within the margin. Agreement between methods doesn't show that they're right.", "quantities": [{"quantity": "1000 over the static permittivity normal to the layers", "methods_and_checks": ["DFT in VASP at 0 K, in small ordered cells, from structures that the learned potential PET-MAD proposed. Each functional has its own relaxations. A ferroelectric cell's permittivity is that of one frozen domain. So a dopant or strain that makes it more polar can lower it here, and yet raise it at room temperature, by bringing the Curie point nearer. No such permittivity has a check against measurements. Of the checks against measurements that bear on such cells, r²SCAN+rVV10 passed 1 and missed 2, as the members' records say. None was of a superlattice. Undoped rutile TiO₂ is much too soft here. Its permittivity in r²SCAN+rVV10 is about 270 along a and 440 along c, against a measured 90 and 167 at room temperature, and 115 and 251 at 4 K (Samara and Peercy). So it probably turns polar too readily with strain or dopants. In PBEsol even the stress-free crystal distorts, by its vibration at (½, ½, ¼), which the real one doesn't."], "members": [{"member": "GeO₂", "r²SCAN+rVV10": 28.2, "PBEsol": 26.6, "LDA": 28.8}, {"member": "HfO₂", "note": "Its own record lists a doubt.", "r²SCAN+rVV10": 13.0, "PBEsol": 11.0, "LDA": 12.2}, {"member": "SiO₂", "r²SCAN+rVV10": 25.3, "PBEsol": 25.4, "LDA": 28.2}, {"member": "SnO₂", "note": "Its own record lists a doubt.", "r²SCAN+rVV10": 32.6, "PBEsol": 31.4, "LDA": 32.0}, {"member": "ZrO₂", "note": "Its own record lists a doubt.", "r²SCAN+rVV10": 10.6, "PBEsol": 9.2, "LDA": 10.3}], "agreement": {"margin": 0.5, "all methods": {"on_each_member's_sign": {"agree": 5, "disagree": 0}, "on_each_pair's_order": {"agree": 10, "disagree": 0}}, "PBEsol against r²SCAN+rVV10": {"on_each_member's_sign": {"agree": 5, "disagree": 0}, "on_each_pair's_order": {"agree": 10, "disagree": 0}, "mean_difference": -1.22, "mean_absolute_difference_as_percent_of_the_mean_size": 5.7, "mean_absolute_difference_in_changes_between_members_as_percent_of_their_mean_size": 7.8}, "LDA against r²SCAN+rVV10": {"on_each_member's_sign": {"agree": 5, "disagree": 0}, "on_each_pair's_order": {"agree": 10, "disagree": 0}, "mean_difference": 0.36, "mean_absolute_difference_as_percent_of_the_mean_size": 4.7, "mean_absolute_difference_in_changes_between_members_as_percent_of_their_mean_size": 14.5}}}, {"quantity": "1000 over the mean static permittivity", "methods_and_checks": ["DFT in VASP at 0 K, in small ordered cells, from structures that the learned potential PET-MAD proposed. Each functional has its own relaxations. A ferroelectric cell's permittivity is that of one frozen domain. So a dopant or strain that makes it more polar can lower it here, and yet raise it at room temperature, by bringing the Curie point nearer. No such permittivity has a check against measurements. Of the checks against measurements that bear on such cells, r²SCAN+rVV10 passed 1 and missed 2, as the members' records say. None was of a superlattice. Undoped rutile TiO₂ is much too soft here. Its permittivity in r²SCAN+rVV10 is about 270 along a and 440 along c, against a measured 90 and 167 at room temperature, and 115 and 251 at 4 K (Samara and Peercy). So it probably turns polar too readily with strain or dopants. In PBEsol even the stress-free crystal distorts, by its vibration at (½, ½, ¼), which the real one doesn't."], "members": [{"member": "GeO₂", "r²SCAN+rVV10": 24.8, "PBEsol": 25.1, "LDA": 25.7}, {"member": "HfO₂", "note": "Its own record lists a doubt.", "r²SCAN+rVV10": 6.0, "PBEsol": 5.2, "LDA": 6.2}, {"member": "SiO₂", "r²SCAN+rVV10": 24.4, "PBEsol": 25.4, "LDA": 27.2}, {"member": "SnO₂", "note": "Its own record lists a doubt.", "r²SCAN+rVV10": 24.6, "PBEsol": 26.8, "LDA": 22.2}, {"member": "ZrO₂", "note": "Its own record lists a doubt.", "r²SCAN+rVV10": 9.1, "PBEsol": 8.3, "LDA": 8.8}], "agreement": {"margin": 0.4, "all methods": {"on_each_member's_sign": {"agree": 5, "disagree": 0}, "on_each_pair's_order": {"agree": 7, "disagree": 2, "too_close_to_tell": 1}}, "PBEsol against r²SCAN+rVV10": {"on_each_member's_sign": {"agree": 5, "disagree": 0}, "on_each_pair's_order": {"agree": 7, "disagree": 0, "too_close_to_tell": 3}, "mean_difference": 0.38, "mean_absolute_difference_as_percent_of_the_mean_size": 5.7, "mean_absolute_difference_in_changes_between_members_as_percent_of_their_mean_size": 14.7}, "LDA against r²SCAN+rVV10": {"on_each_member's_sign": {"agree": 5, "disagree": 0}, "on_each_pair's_order": {"agree": 7, "disagree": 0, "too_close_to_tell": 3}, "mean_difference": 0.24, "mean_absolute_difference_as_percent_of_the_mean_size": 7.4, "mean_absolute_difference_in_changes_between_members_as_percent_of_their_mean_size": 21.8}}}, {"quantity": "the permittivity between fields of ±1 MV/cm normal to the layers", "methods_and_checks": ["DFT in VASP at 0 K, in small ordered cells, from structures that the learned potential PET-MAD proposed. Each functional has its own relaxations. Of the checks against measurements that bear on such cells, r²SCAN+rVV10 passed none and missed 1, as the members' records say. None was of a superlattice."], "members": [{"member": "GeO₂", "r²SCAN+rVV10": 35.2, "PBEsol": 37.5, "LDA": 34.8}, {"member": "HfO₂", "note": "Its own record lists a doubt.", "r²SCAN+rVV10": 77.1, "PBEsol": 91.5, "LDA": 81.1}, {"member": "SiO₂", "r²SCAN+rVV10": 39.6, "PBEsol": 39.3, "LDA": 35.5}, {"member": "SnO₂", "note": "Its own record lists a doubt.", "r²SCAN+rVV10": 30.6, "PBEsol": 31.8, "LDA": 31.2}, {"member": "ZrO₂", "note": "Its own record lists a doubt.", "r²SCAN+rVV10": 93.8, "PBEsol": 105.0, "LDA": 95.0}], "agreement": {"margin": 2.8, "all methods": {"on_each_member's_sign": {"agree": 5, "disagree": 0}, "on_each_pair's_order": {"agree": 9, "disagree": 0, "too_close_to_tell": 1}}, "PBEsol against r²SCAN+rVV10": {"on_each_member's_sign": {"agree": 5, "disagree": 0}, "on_each_pair's_order": {"agree": 9, "disagree": 0, "too_close_to_tell": 1}, "mean_difference": 5.76, "mean_absolute_difference_as_percent_of_the_mean_size": 10.6, "mean_absolute_difference_in_changes_between_members_as_percent_of_their_mean_size": 23.4}, "LDA against r²SCAN+rVV10": {"on_each_member's_sign": {"agree": 5, "disagree": 0}, "on_each_pair's_order": {"agree": 9, "disagree": 0, "too_close_to_tell": 1}, "mean_difference": 0.26, "mean_absolute_difference_as_percent_of_the_mean_size": 3.7, "mean_absolute_difference_in_changes_between_members_as_percent_of_their_mean_size": 10.6}}}, {"quantity": "the gap, in eV", "methods_and_checks": ["DFT in VASP at 0 K, in small ordered cells, from structures that the learned potential PET-MAD proposed. Each functional has its own relaxations, but for the hybrids and any G₀W₀, which are on the r²SCAN+rVV10 structures. Of the checks against measurements that bear on such cells, HSE06 passed 1 and missed none, as the members' records say. None was of a superlattice."], "members": [{"member": "GeO₂", "r²SCAN+rVV10": 2.38, "PBEsol": 1.97, "LDA": 1.92, "HSE06": 3.65, "dielectric-dependent hybrid": 3.49}, {"member": "HfO₂", "note": "Its own record lists a doubt.", "r²SCAN+rVV10": 2.5, "PBEsol": 2.17, "LDA": 2.09, "HSE06": 3.71, "dielectric-dependent hybrid": 3.53}, {"member": "SiO₂", "r²SCAN+rVV10": 2.36, "PBEsol": 2.0, "LDA": 1.96, "HSE06": 3.62, "dielectric-dependent hybrid": 3.52}, {"member": "SnO₂", "note": "Its own record lists a doubt.", "r²SCAN+rVV10": 2.59, "PBEsol": 2.2, "LDA": 2.11, "HSE06": 3.85, "dielectric-dependent hybrid": 3.76}, {"member": "ZrO₂", "note": "Its own record lists a doubt.", "r²SCAN+rVV10": 2.58, "PBEsol": 2.23, "LDA": 2.15, "HSE06": 3.78, "dielectric-dependent hybrid": 3.59}], "agreement": {"margin": 0.02, "all methods": {"on_each_member's_sign": {"agree": 5, "disagree": 0}, "on_each_pair's_order": {"agree": 6, "disagree": 2, "too_close_to_tell": 2}}, "PBEsol against r²SCAN+rVV10": {"on_each_member's_sign": {"agree": 5, "disagree": 0}, "on_each_pair's_order": {"agree": 8, "disagree": 0, "too_close_to_tell": 2}, "mean_difference": -0.368, "mean_absolute_difference_as_percent_of_the_mean_size": 14.8, "mean_absolute_difference_in_changes_between_members_as_percent_of_their_mean_size": 30.3}, "LDA against r²SCAN+rVV10": {"on_each_member's_sign": {"agree": 5, "disagree": 0}, "on_each_pair's_order": {"agree": 7, "disagree": 0, "too_close_to_tell": 3}, "mean_difference": -0.436, "mean_absolute_difference_as_percent_of_the_mean_size": 17.6, "mean_absolute_difference_in_changes_between_members_as_percent_of_their_mean_size": 31.8}, "HSE06 against r²SCAN+rVV10": {"on_each_member's_sign": {"agree": 5, "disagree": 0}, "on_each_pair's_order": {"agree": 8, "disagree": 0, "too_close_to_tell": 2}, "mean_difference": 1.24, "mean_absolute_difference_as_percent_of_the_mean_size": 50.0, "mean_absolute_difference_in_changes_between_members_as_percent_of_their_mean_size": 28.8}, "dielectric-dependent hybrid against r²SCAN+rVV10": {"on_each_member's_sign": {"agree": 5, "disagree": 0}, "on_each_pair's_order": {"agree": 7, "disagree": 0, "too_close_to_tell": 3}, "mean_difference": 1.1, "mean_absolute_difference_as_percent_of_the_mean_size": 44.2, "mean_absolute_difference_in_changes_between_members_as_percent_of_their_mean_size": 68.2}}}]}